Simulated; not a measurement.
{"formula": "CdS", "space_group": "P6_3mc", "property": "the electronic and static permittivities, Born charges and optical vibrations at Γ", "method": {"name": "the dielectric response, starting from the crystal as relaxed in r²SCAN+D3", "program": "our DFT code", "run_in": "r²SCAN+D3", "as_run": ["Our DFT code calculated the response to a field and the vibrations at Γ by perturbation theory in r²SCAN+D3, for the relaxed crystal. The k-mesh may be coarse for the vibrations. It wasn't refined further, since a small error in their forces would change the static permittivity by under 4%."], "by_quantity": ["birefringence: r²SCAN+D3, of the electrons alone, at long wavelengths; in size", "refractive index: r²SCAN+D3, of the electrons alone, at long wavelengths"], "in_general": "Perturbation theory gives the electronic permittivity and, except in most magnets, the Born charges. Where it can't take the ground state's functional, another stands in. Harmonic vibrations give the ions' part. Against measurements, r²SCAN's electronic permittivity was typically 5% off (HSE06's 2%), at worst 31% high or 66% low, and the top frequency 3%. Across 120 crystals, r²SCAN's static permittivity was typically 4% off below 20, and 21% above. Our DFT code gives the electrons' response and force constants. A repeat uses VASP. Our own scripts take slopes where runs give only forces or Berry phases, impose symmetry and sum rules, find the modes, and apply Gonze and Lee's formulas."}, "caution": "Some of these results are doubtful; see the notes after them.", "values": {"electronic_permittivity": 5.39, "static_permittivity": 8.7, "refractive_index": 2.322, "birefringence": 0.014, "lowest_optical_vibration_at_Γ_in_cm⁻¹": 41, "highest_vibration_at_Γ_without_the_longitudinal_shift_in_cm⁻¹": 301, "highest_vibration_at_Γ_with_the_longitudinal_shift_in_cm⁻¹": 301}, "structure": {"cell": {"a": 4.144, "c": 6.728}, "sites": [["Cd", "2b", "1/3", "2/3", 0], ["S", "2b", "1/3", "2/3", 0.3773]], "relaxed_in": "r²SCAN+D3", "starting_structure": "a measured one from the Crystallography Open Database"}, "notes_on_the_results": {"notes": ["Our DFT code calculated the response to a field and the vibrations at Γ by perturbation theory in r²SCAN+D3, for the relaxed crystal. The k-mesh may be coarse for the vibrations. It wasn't refined further, since a small error in their forces would change the static permittivity by under 4%.", "Electronic permittivity ε∞, with the ions held: 5.37 in the plane of a and b and 5.43 along c, with a mean of 5.39. Well below the gap and above the vibrations, the mean gives a refractive index of 2.322, and the birefringence is 0.014, with the higher index for a field along c.", "Born charges in e, as means over directions: Cd +2.16, S −2.16. For a shift and a field along c they are +2.21 and −2.21.", "Static permittivity, with the ions free and the cell held: 8.52 in the plane of a and b and 9.09 along c, with a mean of 8.71. Of the 3.32 that the ions add to the mean, 2.10 comes from the vibration at 238 cm⁻¹ (kinetic energy 78% S and 22% Cd) and 1.22 from that at 229 cm⁻¹ (78% S and 22% Cd). The polar vibrations' mean frequency, weighted by what each adds and taken over inverse squares, is 235 cm⁻¹.", "Optical vibrations at Γ, without the longitudinal shift, in cm⁻¹: 41 (×2), 135, 229*, 238* (×2), 252 (×2), 301. Those marked * are infrared-active. The lowest one's kinetic energy is 83% Cd and 17% S, and the highest one's 97% S. With the field that a long polar wave brings, the polar vibrations reach 300 cm⁻¹ at most, so the highest frequency is still the 301 of one that isn't polar."]}, "run_times": {"this_calculation": ["Our DFT code, r²SCAN+D3 DFPT Γ-point phonons, permittivity and Born charges with their ground state (4 atoms, 196 k-points, 600-point k-mesh for the field's response in a reduced basis): 2.4 min on 4 vCPUs (Intel Xeon)."]}}